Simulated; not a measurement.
{"formula": "LiFe(AsO4)(OH)", "space_group": "P-1", "property": "band gap and magnetic moments under pressure", "method": {"name": "r²SCAN+U (U = 2.5 eV on Fe), from cells of slightly less and more volume with the shape and atoms relaxed, at 0 K", "program": "dft", "known_error": "In our tests of r²SCAN on nine mostly stiff crystals without moments, the gap's dE/d ln V was on average 1.0 eV from the measured one and its dE/dP 7 meV per GPa, though a soft crystal's error per GPa can be many times that, and those tests say nothing of a magnet's slopes."}, "notes": ["The remaining notes are on the crystal's structure and ground state.", "In our tests on oxides, the gap in r²SCAN with a U missed measured ones by 0.5 eV on average, and was about as often too wide as too narrow.", "r²SCAN+U can choose the wrong magnetic order, or give one to a crystal that really has none."], "caution": "Some of these results are doubtful; see the notes after them.", "structure": {"cell": {"a": 5.272, "b": 5.504, "c": 7.42, "alpha": 110.63, "beta": 105.22, "gamma": 98.15}, "sites": [["Li", "2i", 0.0682, 0.4422, 0.8199], ["Fe", "1a", 0, 0, 0], ["Fe", "1h", 0.5, 0.5, 0.5], ["H", "2i", 0.0084, 0.2757, 0.3527], ["As", "2i", 0.4501, 0.1346, 0.7672], ["O", "2i", 0.1242, 0.3153, 0.2781], ["O", "2i", 0.2084, 0.7647, 0.1124], ["O", "2i", 0.3023, 0.1752, 0.9477], ["O", "2i", 0.3383, 0.8164, 0.589], ["O", "2i", 0.3399, 0.3489, 0.6674]], "relaxed_in": "r²SCAN+U (U = 2.5 eV on Fe)", "starting_structure": "a measured one from the Crystallography Open Database"}, "values": {"gap_slope_with_pressure_meV_per_GPa": null, "gap_slope_with_log_volume_eV": null, "least_direct_gap_slope_with_log_volume_eV": null, "log_moment_slope_with_log_volume": 0.03, "hydrostatic_bulk_modulus_GPa": 81.2}, "ground_state": {"method": "r²SCAN+U", "program": "dft", "energy_above_hull_meV_per_atom": 0, "band_gap_eV": 2.97, "magnetic_order": "antiferromagnetic"}, "notes_on_the_results": {"notes": ["With 2% less and more volume (steps of 0.02 in ln V), and the shape and atoms relaxed, in the same magnetic order, the pressure changes by +1.70 and −1.54 GPa, which is a bulk modulus of 81.2 GPa. Each 1% of volume changes a by 0.39%, b by 0.20% and c by 0.40%, and the angles too.", "The r²SCAN+U gap changes by −30 meV when squeezed and by +16 meV when stretched. Those make no single slope. The squeezed side alone gives a dE/d ln V of 1.49 eV and the stretched side 0.81, and neither counts as a result.", "The least direct gap changes by −16 meV when squeezed and by +6 meV when stretched. Those make no single slope. The squeezed side alone gives a dE/d ln V of 0.81 eV and the stretched side 0.28, and neither counts as a result.", "The integral of the spin density's size, which is 0.53 μB per atom, changes by −0.06% when squeezed and by +0.05% when stretched, so d ln m/d ln V is 0.03."]}, "run_times": {"this_property": ["r²SCAN+U relaxation in a fixed cell, 9 runs (36 atoms, 120 k-points, spin-polarised): from 81 s (2 steps) to 3.5 min (5 steps) on 16 vCPUs (AMD EPYC), summing to 22 min.", "r²SCAN+U single point with band energies, 3 runs (36 atoms, 120 k-points, spin-polarised): from 48 s to 54 s (both of those: bands at 50 k-points) on 16 vCPUs (AMD EPYC), summing to 2.5 min.", "Together these used 6.4 vCPU-hours."]}}